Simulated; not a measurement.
{"formula": "Sr2PdAu3Ga4", "space_group": "P-4m2", "property": "Mössbauer parameters", "of": {"nucleus": "197Au"}, "method": {"name": "r²SCAN", "program": "dft", "known_error": "Those of linear gold(I) were 11 to 38% too small, and those of square-planar gold(III) up to 1.9 mm/s off, most of all where the measured one is near zero."}, "notes": ["Spin–orbit coupling is left out, which can move the gradients at and beside Au. In our tests it moved some heavy elements' by next to nothing, and Bi's in Bi₂Se₃ by over half.", "The line was fitted to shifts from −1.47 to +2.45 mm/s, so one outside that range may be further off."], "caution": "Some of these results are doubtful; see the notes after them.", "structure": {"cell": {"a": 4.483, "c": 10.469}, "sites": [["Sr", "2g", 0, 0.5, 0.2476], ["Pd", "1a", 0, 0, 0], ["Au", "1b", 0.5, 0.5, 0], ["Au", "2g", 0, 0.5, 0.6335], ["Ga", "1c", 0.5, 0.5, 0.5], ["Ga", "1d", 0, 0, 0.5], ["Ga", "2g", 0, 0.5, 0.8815]], "relaxed_in": "r²SCAN", "starting_structure": "a calculated one from the Alexandria database"}, "values": {"sites": {"Au1": {"isomer_shift_mm_per_s": null, "quadrupole_splitting_mm_per_s": 1.44, "Vzz_1e21_V_per_m2": 13.5, "asymmetry": 0, "Vzz_axis": "along c"}, "Au2": {"isomer_shift_mm_per_s": null, "quadrupole_splitting_mm_per_s": -0.17, "Vzz_1e21_V_per_m2": -1.56, "asymmetry": 0.08, "Vzz_axis": "along c (towards a neighbouring Ga)"}}}, "ground_state": {"method": "r²SCAN", "program": "dft", "energy_above_hull_meV_per_atom": 2, "magnetic_order": "none"}, "notes_on_the_results": {"notes": ["The parameters are for atoms at rest. Velocities are for the γ ray of 77.3 keV. The splitting has the sign of eQVzz, for the ground level's tabulated quadrupole moment Q of +547 mb (Stone, IAEA, INDC(NDS)-0833, 2021). A site's number counts its element's sites in the structure's order.", "At Au1 the isomer shift comes out as +4.11 mm/s.", "At Au2 the isomer shift comes out as +4.75 mm/s.", "At Au2, a coarser mesh of k-points changes the quadrupole splitting by 0.02 mm/s.", "By Löwdin's projections in the DFT code, Au1's d orbitals hold 9.58 electrons, and dxy + dx²−y² − (dxz + dyz)/2 − dz² is −0.03, with z along the axis of Vzz; Au2's d orbitals hold 9.56 electrons, and dxy + dx²−y² − (dxz + dyz)/2 − dz² is −0.01, with z along the axis of Vzz. These counts move charge from anions to cations, so they compare only between sites with like neighbours, and to about 0.03 electron. A positive imbalance makes Vzz more positive, but uneven p orbitals, which aren't counted, often outweigh it.", "The isomer shift is against a source in Pt, from the density at the nucleus by a straight line that is fitted to the measured shifts of 12 sites. It misses those by nearly a fifth of their range, so the shift isn't given as a value."]}, "run_times": {"this_property": ["r²SCAN single point with electric field gradients (10 atoms, 1,960 k-points): 5.0 min on 4 vCPUs (Intel Xeon).", "r²SCAN single point with electric field gradients on a coarser k-mesh as a check (10 atoms, 864 k-points): 55 s on 4 vCPUs (Intel Xeon).", "r²SCAN single point (10 atoms, 432 k-points): 53 s on 4 vCPUs (AMD EPYC).", "Together these used 27 vCPU-minutes."]}}